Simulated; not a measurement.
{"molecule": "MoO2(NEtMe)", "what": "How (ethylmethylamido)dioxomolybdenum ionises, takes up an electron and breaks into ions, in the gas", "formula": "C3H8MoNO2", "ligands": {"NEtMe": "ethylmethylamido"}, "about": "Each species is calculated as one molecule in vacuum, in its lowest form found. Molecules are chosen to fill series, and some have never been made.", "series": ["The ions of MoO2X, in the gas", "Ions by the loss of O from MoO2X, in the gas", "Ions by the loss of X from MoO2X, in the gas"], "method": {"program": "PySCF 2.15.1, with density fitting. Our own code converges most of its orbitals, by direct minimisation, moves the atoms, and does some of its sums in a faster order.", "structures": "Relaxed in ωB97X-D3(BJ) and def2-TZVP (def2-SVP on C and H past 12 atoms), with core potentials beyond Kr, and with diffuse s and p functions for an anion. Differences of its forces gave the harmonic vibrations. Hirshfeld's charges and spins rest on spherical, spin-restricted Hartree–Fock atoms in their ground configurations, with fractional fillings.", "search": "A neutral's shapes, conformers and spins were searched with the learned potential OrbMol-v2, and then with DFT. Each ion was relaxed in its likely spins, first in def2-SVP, from the neutral's structure, from forms that the potential proposed and, with up to 8 atoms, from stretched and bent ones. It's the lowest form that any start reached, even if its bonds changed. Other isomers weren't searched for, and may lie lower.", "energies": "Differences of single points on those structures, with all electrons and scalar relativity (X2C), in x2c-TZVPPall with diffuse s, p and d functions (on H, x2c-TZVPall with a diffuse s). Each electronic state is the lowest found in ωB97X-D3(BJ), and the other methods start from it. Open shells are unrestricted, and so is a singlet where that was found to lower it. The main method is ωB97M-V, whose VV10 term is added after convergence, and B2GP-PLYP is a double hybrid. Each species has the spin that is lowest in ωB97M-V, unless all three other functionals put another lower. PBE0, and r²SCAN more so, tend to spread a hole or an extra electron too widely, which makes such ions too stable. An anion counts only if it holds its electron, in ωB97M-V and at its own structure, since the energy of one that doesn't depends on the basis.", "CCSD(T)": "On BHandHLYP's determinant of the same state, in x2c-QZVPPall with diffuse s to f functions (on H, x2c-TZVPPall with diffuse s and p). The empty orbitals are cut to the natural ones with fillings over about 10⁻⁴, and MP2 adds the rest. The valence is correlated, with the outer core of groups 1 to 12 and the filled d shell of groups 13 and 14. It isn't extrapolated to a complete basis.", "shared_terms": "Every method's value includes the same spin–orbit shift, from two-component X2C with Boettger's screening, in a split-valence basis, with 30% exact and 70% non-collinear Slater exchange, whose spin part is scaled where a transition metal's spin would otherwise change. In tests that scaling itself lowered a state by up to 0.14 eV (2% of an ionisation energy), and which states had it isn't recorded. The shift can also miss much of a degenerate level's lowering, which matters most in small radicals of heavy metals. Adiabatic values and thresholds are for 0 K, with the same unscaled zero-point energies. Vertical ones have none. An affinity is positive where the anion lies below the neutral.", "neutrals_whose_search_was_refined_in_PBE0-D3(BJ)_in_dft": ["MoO2(NEtMe)", "MoO2", "NEtMe"]}, "checks_against_measurements": ["On 24 measured vertical ionisation energies of transition metals' compounds (d⁰ and d¹⁰ halides and oxides, metallocenes and two carbonyls), ωB97M-V is off by a mean of 0.22 eV (2.3%), which passes the limit of 5% that was set beforehand, as do its trends. It had no case like this one, so this counts as unchecked.", "On 23 measured adiabatic ionisation energies of transition metals' compounds (small oxides, carbonyls, Cp compounds and three monofluorides), ωB97M-V is off by a mean of 0.22 eV (2.9%), which passes the limit of 5% that was set beforehand, as do its trends. It had no case like this one, so this counts as unchecked.", "On 36 measured adiabatic electron affinities of transition metals' compounds (mostly oxides and carbonyls, with only two halides), ωB97M-V is off by a mean of 0.20 eV (9.8%), which passes the limit of 12% that was set beforehand, as do its trends. It had no case like this one, so this counts as unchecked.", "On 14 measured vertical detachment energies (two thirds of them of metal halides' closed-shell anions), ωB97M-V is off by a mean of 0.13 eV (2.7%), but that is too few to judge. It gave no value for 1 more. Its mean signed error is -2.0%, and its largest is 0.22 eV. Its differences between related molecules are 17% off, and 5 of the 5 that are clearly not zero have the right sign. The other methods' mean errors are PBE0-D3(BJ) 11.1% on 14, r²SCAN-D4 15.0% on 14, B2GP-PLYP-D3(BJ) 5.4% on 14, CCSD(T) 1.2% on 14.", "On 16 measured thresholds of dissociative ionisation (of halomethanes, three hydrides and three carbonyls), ωB97M-V is off by a mean of 0.25 eV (2.1%), which passes the limit of 3% that was set beforehand, as do its trends. It had no case like this one, so this counts as unchecked.", "Vertical affinities and the other thresholds have no check of their own."], "check_of_the_search": "120 of these molecules, of up to 25 atoms, were drawn at random and calculated again from other starts, with twice the search. Of 63 main-group ones, 59 kept their ionisation energies and adiabatic affinity within 0.05 eV (about 0.5% of an ionisation energy), and in 1 a value changed by over 0.2 eV or only one search found the ion. Of 57 with a transition metal, 54 kept their ionisation energies and adiabatic affinity within 0.05 eV (about 0.5% of an ionisation energy), and in none a value changed by over 0.2 eV or only one search found the ion.", "check_in_a_second_code": "Psi4 1.11 repeated ωB97M-V's single points for 56 small molecules drawn at random, from its own first guess and with no search for the electronic state. Of 99 adiabatic ionisation energies and affinities, 88 agree within 0.02 eV (about 0.2% of an ionisation energy, or 1% of an affinity), and 9 differ by over 0.1 eV. In 8 of those Psi4's total energies are the higher, as they would be if it stopped in a higher state. The median difference is 0.3 meV. ", "doubts": ["Some of these results are doubtful; see the notes after them."], "ionisation": {"vertical_ionisation_energy": {"eV": {"ωB97M-V": 8.35, "PBE0-D3(BJ)": 8.27, "r²SCAN-D4": 8.13, "B2GP-PLYP-D3(BJ)": 7.93, "CCSD(T)": 8.16}, "agreement": "They agree on its sign, and span 0.42 eV (5% of ωB97M-V's).", "of_which_eV": {"spin–orbit": 0.0}}, "adiabatic_ionisation_energy": {"eV": {"ωB97M-V": 8.03, "PBE0-D3(BJ)": 7.9, "r²SCAN-D4": 7.77, "B2GP-PLYP-D3(BJ)": 7.58, "CCSD(T)": 7.84}, "agreement": "They agree on its sign, and span 0.45 eV (6% of ωB97M-V's).", "of_which_eV": {"zero-point": 0.01, "spin–orbit": 0.0}}, "the_ion's_relaxation_from_the_neutral's_structure_in_ωB97M-V_eV": -0.32, "the_orbital_that_is_emptied_in_ωB97M-V": {"percent_on": {"Mo 4d": 60, "Mo 5s": 18, "O 2p": 16, "beyond the free atoms' filled and partly filled shells": 4}, "rms_radius_Å": 1.4, "without_that_electron_it_is_a": "singlet"}}, "attachment": {"vertical_electron_affinity": {"eV": {"ωB97M-V": 1.48, "PBE0-D3(BJ)": 1.27, "r²SCAN-D4": 1.17, "B2GP-PLYP-D3(BJ)": 1.27, "CCSD(T)": 1.41}, "agreement": "They agree on its sign, and span 0.31 eV (21% of ωB97M-V's).", "of_which_eV": {"spin–orbit": 0.0}}, "adiabatic_electron_affinity": {"eV": {"ωB97M-V": 1.64, "PBE0-D3(BJ)": 1.41, "r²SCAN-D4": 1.34, "B2GP-PLYP-D3(BJ)": 1.45, "CCSD(T)": 1.59}, "agreement": "They agree on its sign, and span 0.30 eV (18% of ωB97M-V's).", "of_which_eV": {"zero-point": 0.04, "spin–orbit": 0.0}}, "anion's_vertical_detachment_energy": {"eV": {"ωB97M-V": 1.69, "PBE0-D3(BJ)": 1.45, "r²SCAN-D4": 1.33, "B2GP-PLYP-D3(BJ)": 1.43, "CCSD(T)": 1.57}, "agreement": "They agree on its sign, and span 0.36 eV (21% of ωB97M-V's).", "of_which_eV": {"spin–orbit": 0.0}}, "the_ion's_relaxation_from_the_neutral's_structure_in_ωB97M-V_eV": -0.11, "the_extra_electron's_orbital_in_the_relaxed_anion_in_ωB97M-V": {"percent_on": {"Mo 4d": 63, "Mo 5s": 26, "O 2p": 8}, "rms_radius_Å": 1.6, "without_that_electron_it_is_a": "doublet"}}, "breaking": {"a_threshold_is": "The least energy that an electron has to bring, for two parts at rest in their lowest forms. An ion can appear later than that, since no barrier or rate of breaking is calculated, and attachment happens only at the molecule's resonances, which aren't calculated either. A negative threshold means that the step gives out energy. To break a bond into neutrals or an ion pair, an electron usually has to excite the molecule first, which can take several eV more than the energy given. Only the breaks that are listed were calculated, and another, such as one within a ligand or the loss of H2 or HX, may need less.", "breaks": [{"parts": [{"species": "MoO(NEtMe)", "name": "(ethylmethylamido)oxomolybdenum", "spins": {"MoO(NEtMe)": "quartet", "MoO(NEtMe)⁺": "triplet", "MoO(NEtMe)⁻": "triplet"}, "in_ωB97M-V_eV": {"adiabatic ionisation energy": 7.05, "adiabatic electron affinity": 0.84}}, {"species": "O", "name": "oxygen atom", "spins": {"O": "triplet", "O⁺": "quartet", "O⁻": "doublet"}, "in_ωB97M-V_eV": {"adiabatic ionisation energy": 13.79, "adiabatic electron affinity": 1.47}}], "thresholds": [{"bond dissociation energy at 0 K": "MoO2(NEtMe) → MoO(NEtMe) + O", "eV": {"ωB97M-V": 6.48, "PBE0-D3(BJ)": 6.41, "r²SCAN-D4": 6.8, "B2GP-PLYP-D3(BJ)": 6.85, "CCSD(T)": 6.75}, "agreement": "They agree on its sign, and span 0.44 eV (7% of ωB97M-V's).", "of_which_eV": {"zero-point": -0.11, "spin–orbit": 0.0}}, {"dissociative ionisation": "e⁻ + MoO2(NEtMe) → MoO(NEtMe)⁺ + O + 2 e⁻", "eV": {"ωB97M-V": 13.53, "PBE0-D3(BJ)": 13.52, "r²SCAN-D4": 13.99, "B2GP-PLYP-D3(BJ)": 13.85, "CCSD(T)": 13.91}, "agreement": "They agree on its sign, and span 0.47 eV (3% of ωB97M-V's).", "of_which_eV": {"zero-point": -0.1, "spin–orbit": 0.0}, "dissociation_energy_of_MoO2(NEtMe)⁺_into_these_in_ωB97M-V_eV": 5.5}, {"dissociative ionisation": "e⁻ + MoO2(NEtMe) → MoO(NEtMe) + O⁺ + 2 e⁻", "eV": {"ωB97M-V": 20.27, "PBE0-D3(BJ)": 20.24, "r²SCAN-D4": 20.48, "B2GP-PLYP-D3(BJ)": 20.5, "CCSD(T)": 20.25}, "agreement": "They agree on its sign, and span 0.26 eV (1% of ωB97M-V's).", "of_which_eV": {"zero-point": -0.11, "spin–orbit": 0.0}, "dissociation_energy_of_MoO2(NEtMe)⁺_into_these_in_ωB97M-V_eV": 12.24}, {"dissociative attachment": "e⁻ + MoO2(NEtMe) → MoO(NEtMe)⁻ + O", "eV": {"ωB97M-V": 5.64, "PBE0-D3(BJ)": 5.8, "r²SCAN-D4": 6.21, "B2GP-PLYP-D3(BJ)": 6.14, "CCSD(T)": 5.92}, "agreement": "They agree on its sign, and span 0.57 eV (10% of ωB97M-V's).", "of_which_eV": {"zero-point": -0.15, "spin–orbit": 0.0}, "dissociation_energy_of_MoO2(NEtMe)⁻_into_these_in_ωB97M-V_eV": 7.27}, {"dissociative attachment": "e⁻ + MoO2(NEtMe) → MoO(NEtMe) + O⁻", "eV": {"ωB97M-V": 5.01, "PBE0-D3(BJ)": 5.04, "r²SCAN-D4": 5.31, "B2GP-PLYP-D3(BJ)": 5.48, "CCSD(T)": 5.36}, "agreement": "They agree on its sign, and span 0.47 eV (9% of ωB97M-V's).", "of_which_eV": {"zero-point": -0.11, "spin–orbit": 0.0}, "dissociation_energy_of_MoO2(NEtMe)⁻_into_these_in_ωB97M-V_eV": 6.65}, {"ion pair": "e⁻ + MoO2(NEtMe) → MoO(NEtMe)⁺ + O⁻ + e⁻", "eV": {"ωB97M-V": 12.06, "PBE0-D3(BJ)": 12.16, "r²SCAN-D4": 12.51, "B2GP-PLYP-D3(BJ)": 12.48, "CCSD(T)": 12.52}, "agreement": "They agree on its sign, and span 0.46 eV (4% of ωB97M-V's).", "of_which_eV": {"zero-point": -0.1, "spin–orbit": 0.0}}]}, {"parts": [{"species": "MoO2", "name": "molybdenum dioxide", "spins": {"MoO2": "triplet", "MoO2⁺": "doublet", "MoO2⁻": "quartet"}, "in_ωB97M-V_eV": {"adiabatic ionisation energy": 8.63, "adiabatic electron affinity": 2.09}}, {"species": "NEtMe", "name": "ethylmethylaminyl radical", "spins": {"NEtMe": "doublet", "NEtMe⁺": "singlet", "NEtMe⁻": "singlet"}, "in_ωB97M-V_eV": {"adiabatic ionisation energy, to NEtMe⁺ (rearranged)": 5.19, "adiabatic electron affinity": 0.57}, "notes": ["NEtMe⁺ has 1 stretched or broken C–H bond (1.97 Å) and 1 new N–H contact at a bonding distance (1.02 Å).", "In the search's def2-SVP, the lowest form with the neutral's bonds is a triplet 3.6 eV higher, which may not be a minimum."]}], "thresholds": [{"bond dissociation energy at 0 K": "MoO2(NEtMe) → MoO2 + NEtMe", "eV": {"ωB97M-V": 3.82, "PBE0-D3(BJ)": 3.8, "r²SCAN-D4": 3.78, "B2GP-PLYP-D3(BJ)": 4.02, "CCSD(T)": 4.06}, "agreement": "They agree on its sign, and span 0.28 eV (7% of ωB97M-V's).", "of_which_eV": {"zero-point": -0.16, "spin–orbit": 0.0}}, {"dissociative ionisation": "e⁻ + MoO2(NEtMe) → MoO2⁺ + NEtMe + 2 e⁻", "eV": {"ωB97M-V": 12.46, "PBE0-D3(BJ)": 12.48, "r²SCAN-D4": 12.43, "B2GP-PLYP-D3(BJ)": 12.62, "CCSD(T)": 12.52}, "agreement": "They agree on its sign, and span 0.19 eV (2% of ωB97M-V's).", "of_which_eV": {"zero-point": -0.14, "spin–orbit": 0.0}, "dissociation_energy_of_MoO2(NEtMe)⁺_into_these_in_ωB97M-V_eV": 4.42}, {"dissociative ionisation": "e⁻ + MoO2(NEtMe) → MoO2 + NEtMe⁺ (rearranged) + 2 e⁻", "eV": {"ωB97M-V": 9.02, "PBE0-D3(BJ)": 9.08, "r²SCAN-D4": 9.15, "B2GP-PLYP-D3(BJ)": 9.19, "CCSD(T)": 9.28}, "agreement": "They agree on its sign, and span 0.26 eV (3% of ωB97M-V's).", "of_which_eV": {"zero-point": -0.03, "spin–orbit": 0.0}, "dissociation_energy_of_MoO2(NEtMe)⁺_into_these_in_ωB97M-V_eV": 0.98}, {"dissociative attachment": "e⁻ + MoO2(NEtMe) → MoO2⁻ + NEtMe", "eV": {"ωB97M-V": 1.74, "PBE0-D3(BJ)": 1.74, "r²SCAN-D4": 1.82, "B2GP-PLYP-D3(BJ)": 2.15, "CCSD(T)": 1.99}, "agreement": "They agree on its sign, and span 0.41 eV (24% of ωB97M-V's).", "of_which_eV": {"zero-point": -0.17, "spin–orbit": 0.0}, "dissociation_energy_of_MoO2(NEtMe)⁻_into_these_in_ωB97M-V_eV": 3.37}, {"dissociative attachment": "e⁻ + MoO2(NEtMe) → MoO2 + NEtMe⁻", "eV": {"ωB97M-V": 3.26, "PBE0-D3(BJ)": 3.31, "r²SCAN-D4": 3.28, "B2GP-PLYP-D3(BJ)": 3.45, "CCSD(T)": 3.43}, "agreement": "They agree on its sign, and span 0.19 eV (6% of ωB97M-V's).", "of_which_eV": {"zero-point": -0.24, "spin–orbit": 0.0}, "dissociation_energy_of_MoO2(NEtMe)⁻_into_these_in_ωB97M-V_eV": 4.89}, {"ion pair": "e⁻ + MoO2(NEtMe) → MoO2⁻ + NEtMe⁺ (rearranged) + e⁻", "eV": {"ωB97M-V": 6.93, "PBE0-D3(BJ)": 7.02, "r²SCAN-D4": 7.18, "B2GP-PLYP-D3(BJ)": 7.32, "CCSD(T)": 7.21}, "agreement": "They agree on its sign, and span 0.39 eV (6% of ωB97M-V's).", "of_which_eV": {"zero-point": -0.04, "spin–orbit": 0.0}}]}], "notes": ["In ωB97M-V the lowest dissociative ionisation here is e⁻ + MoO2(NEtMe) → MoO2 + NEtMe⁺ (rearranged) + 2 e⁻, at 9.02 eV. It's the lowest in the other methods too.", "Of the thresholds given, the lowest whose ion keeps its own bonds is e⁻ + MoO2(NEtMe) → MoO2⁺ + NEtMe + 2 e⁻, at 12.46 eV.", "In ωB97M-V the lowest dissociative attachment here is e⁻ + MoO2(NEtMe) → MoO2⁻ + NEtMe, at 1.74 eV. It's the lowest in the other methods too."]}, "structures": [{"species": "MoO2(NEtMe)", "spin": "doublet", "⟨S²⟩_in_ωB97M-V": 0.76, "in_ωB97X-D3(BJ)": {"parts": [{"part": "Mo", "count": 1, "Hirshfeld_charge_e": 0.79, "Hirshfeld_spin": 0.96}, {"part": "O", "count": 2, "distances_Å": {"Mo–O": 1.69}, "Hirshfeld_charge_e": -0.41, "Hirshfeld_spin": 0.02}, {"part": "NEtMe", "count": 1, "distances_Å": {"Mo–N": 1.926}, "Hirshfeld_charge_e": 0.02, "Hirshfeld_spin": -0.01}], "angles_degrees": {"N–Mo–O": [118, 123], "O–Mo–O": [118]}, "zero_point_energy_eV": 3.203, "atoms_Å": "Mo 0.000 0.000 0.000; O -1.562 0.460 -0.452; O 0.360 -0.054 1.650; C 2.966 -1.368 0.253; C 2.433 -1.442 -1.168; N 1.130 -0.803 -1.337; C 0.646 -0.883 -2.716; H 3.957 -1.843 0.306; H 2.301 -1.882 0.963; H 3.072 -0.324 0.589; H 3.141 -0.958 -1.866; H 2.347 -2.497 -1.488; H -0.340 -0.407 -2.809; H 1.348 -0.374 -3.398; H 0.557 -1.937 -3.033"}}, {"species": "MoO2(NEtMe)⁺", "spin": "singlet", "spins_relaxed": ["singlet", "triplet"], "starts_relaxed": {"by the learned potential": 52, "by DFT": 5}, "in_ωB97X-D3(BJ)": {"parts": [{"part": "Mo", "count": 1, "Hirshfeld_charge_e": 1.15}, {"part": "O", "count": 1, "distances_Å": {"Mo–O": 1.652}, "Hirshfeld_charge_e": -0.25}, {"part": "O", "count": 1, "distances_Å": {"Mo–O": 1.666}, "Hirshfeld_charge_e": -0.27}, {"part": "NEtMe", "count": 1, "distances_Å": {"Mo–N": 1.862}, "Hirshfeld_charge_e": 0.38}], "angles_degrees": {"N–Mo–O": [106, 107], "O–Mo–O": [110]}, "zero_point_energy_eV": 3.208, "atoms_Å": "Mo 0.000 0.000 0.000; O -1.569 0.125 -0.503; O 0.657 1.520 0.183; C 2.707 -0.975 0.314; C 2.398 -0.694 -1.156; N 0.941 -0.815 -1.384; C 0.494 -1.327 -2.678; H 3.776 -0.832 0.528; H 2.444 -2.009 0.587; H 2.223 -0.257 1.018; H 2.727 0.314 -1.465; H 2.906 -1.431 -1.796; H -0.601 -1.295 -2.737; H 0.928 -0.710 -3.481; H 0.840 -2.365 -2.796"}}, {"species": "MoO2(NEtMe)⁻", "spin": "singlet", "spins_relaxed": ["singlet", "triplet"], "electronic_energies_of_other_low_spins_over_this_one_eV": {"triplet": {"ωB97M-V": 0.34, "PBE0-D3(BJ)": 0.21, "r²SCAN-D4": 0.3, "B2GP-PLYP-D3(BJ)": 0.46}}, "starts_relaxed": {"by the learned potential": 52, "by DFT": 6}, "in_ωB97X-D3(BJ)": {"parts": [{"part": "Mo", "count": 1, "Hirshfeld_charge_e": 0.36}, {"part": "O", "count": 2, "distances_Å": {"Mo–O": 1.721}, "Hirshfeld_charge_e": -0.53}, {"part": "NEtMe", "count": 1, "distances_Å": {"Mo–N": 1.973}, "Hirshfeld_charge_e": -0.31}], "angles_degrees": {"N–Mo–O": [118, 122], "O–Mo–O": [120]}, "zero_point_energy_eV": 3.161, "atoms_Å": "Mo 0.000 0.000 0.000; O -1.538 0.592 -0.495; O 0.478 0.123 1.648; C 3.008 -1.361 0.197; C 2.481 -1.397 -1.230; N 1.165 -0.812 -1.369; C 0.696 -0.867 -2.741; H 4.011 -1.820 0.249; H 2.332 -1.901 0.878; H 3.069 -0.326 0.568; H 3.194 -0.867 -1.899; H 2.457 -2.450 -1.587; H -0.305 -0.418 -2.823; H 1.375 -0.316 -3.424; H 0.632 -1.914 -3.106"}}], "notes_on_the_results": {"doubts": ["ωB97M-V is 0.46 eV from CCSD(T) for e⁻ + MoO2(NEtMe) → MoO(NEtMe)⁺ + O⁻ + e⁻ (and over 0.35 eV for 1 more threshold), so the main value is unsure.", "CCSD(T) is unsure, since its triples move it by 0.77 eV for e⁻ + MoO2(NEtMe) → MoO(NEtMe) + O⁺ + 2 e⁻ (and over 0.6 eV for 2 more thresholds).", "In the reference determinant of B2GP-PLYP-D3(BJ), MoO(NEtMe)⁻ is a mixture of spins (⟨S²⟩ is 2.21, against 2.00 for a pure triplet), which makes B2GP-PLYP-D3(BJ) less sure.", "In the reference determinant of B2GP-PLYP-D3(BJ), MoO2⁺ is a mixture of spins (⟨S²⟩ is 0.91, against 0.75 for a pure doublet), which makes B2GP-PLYP-D3(BJ) less sure."]}, "run_times": ["ωB97X-D3(BJ) relaxations of a neutral species, with its vibrations, and its single points in four functionals and with spin–orbit coupling, and its ions at that structure, its Hartree–Fock orbitals and its dipole in small fields, in PySCF, 2 runs (14 to 15 atoms): 741 to 997 s each on 8 vCPUs (AMD EPYC).", "CCSD(T) in a quadruple-zeta basis, in PySCF, 6 runs (15 atoms): 756 to 5,666 s each on 32 vCPUs (AMD EPYC, Intel Xeon).", "search over the ions' shapes, conformers and spins, with the learned potential OrbMol-v2, 4 runs (3 to 15 atoms): 17 to 153 s each on 4 vCPUs (AMD EPYC).", "ωB97X-D3(BJ) relaxations of a cation, with its vibrations, and its single points in four functionals and with spin–orbit coupling, in PySCF, 2 runs (14 to 15 atoms): 928 to 1,022 s each on 8 vCPUs (Intel Xeon).", "ωB97X-D3(BJ) relaxations of an anion, with its vibrations, and its single points in four functionals and with spin–orbit coupling, in PySCF, 2 runs (14 to 15 atoms): 1,146 to 1,521 s each on 8 vCPUs (AMD EPYC, Intel Xeon).", "search over shapes, conformers and spins, with the learned potential OrbMol-v2 (14 atoms): 50 s on 4 vCPUs (AMD EPYC).", "CCSD(T) in a quadruple-zeta basis, in PySCF, 6 runs (14 atoms): 3,543 to 9,647 s each on 16 vCPUs (AMD EPYC, Intel Xeon).", "ωB97X-D3(BJ) relaxations of a neutral species, with its vibrations, and its single points in four functionals and with spin–orbit coupling, and its ions at that structure, its Hartree–Fock orbitals and its dipole in small fields, in PySCF, 3 runs (1 to 12 atoms): 36 to 809 s each on 4 vCPUs (AMD EPYC).", "CCSD(T) in a quadruple-zeta basis, in PySCF, 3 runs (1 atoms): 5 to 10 s each on 4 vCPUs (AMD EPYC).", "ωB97X-D3(BJ) relaxations of a cation, with its vibrations, and its single points in four functionals and with spin–orbit coupling, in PySCF, 3 runs (1 to 12 atoms): 7 to 528 s each on 4 vCPUs (AMD EPYC).", "ωB97X-D3(BJ) relaxations of an anion, with its vibrations, and its single points in four functionals and with spin–orbit coupling, in PySCF, 3 runs (1 to 12 atoms): 10 to 595 s each on 4 vCPUs (AMD EPYC).", "CCSD(T) in a quadruple-zeta basis, in PySCF, 6 runs (3 to 12 atoms): 51 to 526 s each on 8 vCPUs (AMD EPYC, Intel Xeon)."]}